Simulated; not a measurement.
{"formula": "RaCrS3", "space_group": "P6_3/mmc", "property": "electric field gradients and quadrupole couplings", "method": {"name": "r²SCAN", "program": "dft", "known_error": "In our tests on 74 crystals, none a known magnet or with a U, 83 quadrupole couplings lay typically 10% from the measured ones, but small ones can be far off, and in four salts with nearly degenerate d orbitals Fe's Mössbauer splittings were mostly 1.6 to 3 times too large."}, "notes": ["The gradients are for atoms at rest. Vzz is the tensor's principal value of largest size. A coupling is the size of eQVzz/h, for the isotope's tabulated quadrupole moment Q (Stone, IAEA, INDC(NDS)-0833, 2021).", "We haven't compared a gradient at Ra with measurement, so the known error doesn't cover it.", "The values leave out spin–orbit coupling.", "The remaining notes are on the crystal's structure and ground state.", "Nearly all the compounds of Ra from which the hull is built are copies of like elements' compounds, so a missing competing phase is likelier than usual.", "Without a U, r²SCAN can turn an insulating sulfide or selenide with moments into a metal, as r²SCAN did GaV₄S₈ in our tests, though most such metals had no gap in HSE06 either.", "r²SCAN can give a metal moments that are too large, or that the real one lacks, and can choose the wrong order."], "caution": "Some of these results are doubtful; see the notes after them.", "structure": {"cell": {"a": 6.841, "c": 5.693}, "sites": [["Ra", "2c", "1/3", "2/3", 0.25], ["Cr", "2a", 0, 0, 0], ["S", "6h", 0.8403, 0.6806, 0.25]], "relaxed_in": "r²SCAN", "starting_structure": "a guess, made by putting other elements into another crystal's structure, with its cell estimated from like compounds, by learned potentials and a fit to DFT's volumes"}, "values": {"sites": {"Ra": {"Vzz_1e21_V_per_m2": 17.8, "asymmetry": 0.0}, "Cr": {"Vzz_1e21_V_per_m2": 1.89, "asymmetry": 0.0, "isotope": "53Cr", "quadrupole_coupling_size_MHz": 6.87, "highest_NQR_line_MHz": 3.44}, "S": {"Vzz_1e21_V_per_m2": -6.92, "asymmetry": 0.22, "Vzz_axis": "at right angles to c", "isotope": "33S", "quadrupole_coupling_size_MHz": 11.6, "highest_NQR_line_MHz": 5.85}}}, "ground_state": {"method": "r²SCAN", "program": "dft", "energy_above_hull_meV_per_atom": 55, "magnetic_order": "antiferromagnetic", "kind_of_order_is_decided_in_this_method": false}, "notes_on_the_results": {"notes": ["By Löwdin's projections, S's p orbital along the axis of Vzz holds 1.65 electrons, and the two across it 1.50 each on average. These counts move charge from anions to cations, so they compare only between sites with like neighbours, and to about 0.03 electron. In our tests an imbalance of under 0.2 electron followed the gradient poorly.", "At Ra and Cr, a coarser mesh of k-points may change the gradient by up to a quarter, or by 0.04 × 10²¹ V/m² where it is small.", "The gradients are those of the magnetic state, whose order, uneven filling of the orbitals or slight distortion can give a site a gradient or an asymmetry that the structure's symmetry forbids. Where it makes a site's atoms differ, the largest is given. Vzz runs from −6.92 to −4.57 at S and from +9.9 to +17.8 at Ra. An NQR line leaves out the hyperfine field of that order, which would split it.", "The remaining notes are on the crystal's structure and ground state.", "The magnetic order is undecided, since the lowest states are too close to rank with confidence.", "The pattern of the opposed spins is in doubt, since the order that was lowest in rougher runs seems to lack a change of structure by which the ground state gained.", "In its magnetic order, a distortion shifts atoms by up to 0.06 Å, which is averaged out in the structure that is given."]}, "run_times": {"this_property": ["r²SCAN single point with electric field gradients, 2 runs (20 atoms, spin-polarised): 82 s (320 k-points) and 2.5 min (600 k-points) on 16 vCPUs (Intel Xeon).", "r²SCAN single point (20 atoms, 384 k-points, spin-polarised): 2.6 min on 16 vCPUs (Intel Xeon).", "Together these used 1.7 vCPU-hours."]}}